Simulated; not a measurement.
{"title": "Selective deposition: the packing of a layer of BuPO₃H₂ [butylphosphonic acid] on bare Pt(111)", "series": [{"series": "Selective deposition: a layer of BuPO₃H₂ [butylphosphonic acid] on each surface", "what_changes": "the surface"}, {"series": "Selective deposition: a layer of each inhibitor on bare Pt(111)", "what_changes": "the inhibitor"}], "layer": "a layer of PC₄H₁₀O₃ from BuPO₃H₂, held by C–Pt bonds", "equation": "BuPO₃H₂ → PC₄H₁₀O₃* + ½ H₂", "notation": "A star marks what is bound to the surface.", "method": {"slab": "The slab was cut from the bulk crystal, with 4 atomic layers. The lowest 2 are held at the bulk's places. Its pattern was then repeated in a wider cell. For this record DFT relaxed all but the 50 held atoms of the slab's 100 (Pt₁₀₀), in a periodic cell of 13.88 by 13.88 Å at 120° (1.67 nm²) that is 27.5 Å high.", "dft": "Plane-wave PAW DFT, with a cutoff of 570 eV (around which the plane waves fade out), a 2×2 mesh of k-points shifted from Γ by 0.5 and 0.5 of a step, Gaussian smearing of 0.2 eV and a dipole correction. Each gas is one molecule in a box, at the same cutoff. Structures were converged on r²SCAN+rVV10's own forces, nearly always to 0.04 eV/Å, and to 0.1 unless a doubt says otherwise, by our optimiser, in which a learned potential only chooses the next point. Each energy is then a single point with a search for lower electronic states, magnetic ones included. The values in optB88-vdW, rev-vdW-DF2 and RPBE are such single points on r²SCAN+rVV10's structures, and not those methods' own minima or saddles. RPBE has no dispersion term, so can put a state that dispersion binds, as it does a large adsorbed molecule, far too high.", "form": "Its form is the product of a first reaction on the clean face: scission of one of its C–H bonds. Our rule on r²SCAN+rVV10's rates picked it as the likeliest to last, of the forms that were calculated. The hydrogen that it leaves on the face is taken to go as H₂, with no barrier calculated. The fragment may well go on to lose more, which this layer leaves out.", "search": "Molecules were added one at a time, from 885 starts in all, which the potential PET-MAD (PET-MAD-S 1.6, learned from r²SCAN without spin), with D3(BJ) added, relaxed and ranked. The molecules could change their sites, and evenly spaced starts were tried too. The best were also annealed from 450 K with a second learned potential. At each listed coverage DFT took a few steps from the best few of each search, and relaxed the lowest. A lower packing may exist.", "lower_forms": "In r²SCAN+rVV10, the search for a precursor's reactions on this layer found the cell with 8 molecules 0.11 eV lower and the layer with a hole 0.32 eV lower. DFT relaxed each such form, in which molecules or protons have moved. The energies below are the lowest forms', but the structures, their other properties and the run times are the first search's. RPBE wasn't run on all those forms, so some energies lack it."}, "known_errors": ["This method's transition states missed our check against measurements: r²SCAN+rVV10 put 18 of 19, mostly of small molecules on silicon and metals, lower against the gas than experiments do, and was off by 0.38 eV on average (76% of their mean size, or 3.7 decades in a rate at 250 °C), and rev-vdW-DF2 by 0.30 eV (59%). A second check judged r²SCAN+rVV10's mean errors by pass marks that we fixed beforehand. Its measurements are mostly of small molecules, and its desorptions mostly of weakly bound ones, near 200 K. The 55 free-energy barriers to desorption from metals were 22% off, mostly too high, which passes, but is no better than guessing one value for all (rev-vdW-DF2 was 30% off, mostly too low, and misses). Without Au and Ag r²SCAN+rVV10's error is 32%, which would miss. The 31 on bare oxides and graphite were 18% off, which passes (rev-vdW-DF2 was 29% off, and misses). The 20 prefactors of desorption were 1.5 decades off, mostly too high, which only just passes, but is no better than guessing one value for all. The 16 free-energy barriers to a first reaction on metals were 26% off, mostly too low, which misses (rev-vdW-DF2 was 26% off, mostly too low, and misses). The 14 free-energy barriers to a layer's decomposition on metals were 51% off, mostly too high, which misses, and is no better than guessing one value for all (rev-vdW-DF2 was 50% off, and misses). The worst was four times too high, in a perfect layer that left its fragments no free site, and 3 more layers gave no value. The 10 chances that a precursor reacts at a collision were 4.2 decades off, too high in 8, which misses, and is no better than guessing one value for all (rev-vdW-DF2 was 4.0 decades off, too high in 8, and misses). About half of those references are our estimates from the dose that saturates a face, whereas the calculation is for its best site. The 12 chances that H₂ or CH₄ reacts at a collision with a metal were 1.6 decades off, too high in 12, which passes (rev-vdW-DF2 was 1.0 decades off, too high in 10, and passes). The 43 full layers' densities were 27% off, which misses. On metals the outcome was right for 42 of 43 molecules that react on heating, and 18 of 27 that leave whole, which misses. Another 5 of its slowest cases hadn't ended. No rate was checked for a precursor of Mo, Ru or Hf, on a native oxide, or for any precursor on a layer.", "Of 30 random early layers that were searched again, twice as hard and from another seed, 28 (nine on conductors) were compared in r²SCAN+rVV10, as the other two had since been given another form. The full layer's count changed in 10 (36%), by one molecule in seven and by two in three, so its density is rough. At the same coverage the mean energy of adding moved by 0.05 eV on average (4% of its mean size), either way. The first molecule's moved by over 0.1 eV in five, and by 0.69 eV (32%) at most.", "Every molecule takes one form, that of the first on the clean face, and counts only if it lies about as close to the face as that. Later reactions, such as further bonds to the face or cross-links, are left out, as are the barriers to adding each molecule. The cell holds a whole number of molecules, so the density comes in steps of 0.60 per nm². A real layer has disorder and gaps that so small a cell can't show.", "Energies are electronic ones, extrapolated to no smearing, with no zero-point, thermal or entropy terms and no spin–orbit coupling. They hold for this slab and coverage, and the slab's size wasn't varied for this case.", "These are calculated steps on ideal slabs, and no forecast of whether or where a film grows, even where the methods agree. A rule that we built on such steps called 22 of 50 published cases of selective deposition rightly (44%), where always saying “no selectivity” gets 25."], "doubts": ["Some of these results are doubtful; see the notes after them."], "coverages": {"about": "An energy of adding is the equation's, for each molecule that was added since the row before, and is negative where that is favourable. Heights are those of each molecule's top atom above the clean face's four highest heavy atoms. The hidden share and the widest opening (a circle's diameter) are of the molecules' van der Waals spheres, seen from straight above. The spacing is the mean distance to the nearest molecule's foot. Charges are Bader's, for each molecule's largest fragment. All but the energies are r²SCAN+rVV10's.", "in_order": [{"molecules": 0, "per_nm2": 0.0, "dipole_e_Å": 0.0, "work_function_eV": 5.81}, {"molecules": 1, "per_nm2": 0.6, "bonds_to_the_face": {"C–Pt": {"for_each_molecule": 1.0, "mean_Å": 2.08}, "O–Pt": {"for_each_molecule": 1.0, "mean_Å": 2.15}}, "heights_Å": [4.7], "spacing_Å": 13.9, "hidden_share": 0.24, "widest_opening_Å": 8.9, "charge_e": 0.11, "dipole_e_Å": 0.81, "work_function_eV": 4.94}, {"molecules": 2, "per_nm2": 1.2, "bonds_to_the_face": {"C–Pt": {"for_each_molecule": 1.0, "mean_Å": 2.08}, "O–Pt": {"for_each_molecule": 1.0, "mean_Å": 2.28}}, "heights_Å": [4.8, 4.8], "spacing_Å": 6.1, "hidden_share": 0.47, "widest_opening_Å": 7.7, "charge_e": 0.05, "dipole_e_Å": 0.55, "work_function_eV": 5.22}, {"molecules": 3, "per_nm2": 1.8, "bonds_to_the_face": {"C–Pt": {"for_each_molecule": 1.0, "mean_Å": 2.08}, "O–Pt": {"for_each_molecule": 0.7, "mean_Å": 2.32}}, "heights_Å": [4.7, 4.8, 5.1], "spacing_Å": 6.4, "hidden_share": 0.71, "widest_opening_Å": 3.3, "charge_e": 0.01, "dipole_e_Å": 1.15, "work_function_eV": 4.57}, {"molecules": 4, "per_nm2": 2.4, "bonds_to_the_face": {"C–Pt": {"for_each_molecule": 1.0, "mean_Å": 2.07}, "O–Pt": {"for_each_molecule": 0.2, "mean_Å": 2.15}}, "heights_Å": [4.8, 5.8, 6.0, 6.4], "spacing_Å": 5.5, "hidden_share": 0.85, "widest_opening_Å": 2.6, "charge_e": 0.0, "dipole_e_Å": 1.08, "work_function_eV": 4.64}, {"molecules": 5, "per_nm2": 3.0, "bonds_to_the_face": {"C–Pt": {"for_each_molecule": 1.0, "mean_Å": 2.07}}, "formulas_after_protons_moved": {"PC₄H₉O₃": 1, "PC₄H₁₀O₃": 3, "PC₄H₁₁O₃": 1}, "heights_Å": [5.5, 5.8, 6.3, 7.0, 7.5], "spacing_Å": 4.4, "hidden_share": 0.94, "widest_opening_Å": 1.6, "charge_e": 0.0, "dipole_e_Å": 0.47, "work_function_eV": 5.3}, {"molecules": 6, "per_nm2": 3.6, "bonds_to_the_face": {"C–Pt": {"for_each_molecule": 1.0, "mean_Å": 2.08}}, "heights_Å": [5.7, 5.7, 5.8, 7.6, 7.6, 7.8], "spacing_Å": 4.0, "hidden_share": 0.98, "widest_opening_Å": 0.5, "charge_e": -0.01, "dipole_e_Å": 0.21, "work_function_eV": 5.59}, {"molecules": 7, "per_nm2": 4.2, "bonds_to_the_face": {"C–Pt": {"for_each_molecule": 1.0, "mean_Å": 2.07}}, "heights_Å": [7.3, 7.6, 7.6, 7.7, 7.7, 7.8, 7.8], "spacing_Å": 4.8, "hidden_share": 0.95, "widest_opening_Å": 1.5, "charge_e": -0.01, "dipole_e_Å": -0.55, "work_function_eV": 6.42}, {"molecules": 8, "per_nm2": 4.8, "is": "the full layer", "bonds_to_the_face": {"C–Pt": {"for_each_molecule": 1.0, "mean_Å": 2.07}}, "heights_Å": [7.6, 7.7, 7.7, 7.8, 7.8, 7.9, 8.0, 8.1], "spacing_Å": 4.1, "hidden_share": 1.0, "widest_opening_Å": 0.2, "charge_e": -0.02, "dipole_e_Å": -0.55, "work_function_eV": 6.42}, {"molecules": 9, "per_nm2": 5.4, "is": "one more than the full layer", "energy_of_adding": "In r²SCAN+rVV10 it's +0.44 eV between the first search's packings, and +0.55 between the lowest forms found. What lowered one of the two cells may lower the other too, so it probably lies between those.", "bonds_to_the_face": {"C–Pt": {"for_each_molecule": 1.0, "mean_Å": 2.07}}, "heights_Å": [7.8, 7.9, 8.0, 8.0, 8.1, 8.3, 8.3, 8.4, 8.5], "spacing_Å": 3.4, "hidden_share": 1.0, "widest_opening_Å": 0.0, "charge_e": -0.03, "dipole_e_Å": -0.48, "work_function_eV": 6.35}]}, "full_layer": {"criterion": "By our own criterion the layer is full once further molecules would each gain over 0.6 eV less than the first, on average. That is, roughly and within bounds of our own, how much more weakly a molecule could bind and still be taken up and stay at 200 °C.", "molecules": 8, "per_nm2": 4.8, "count_by_each_method_among_the_listed_coverages": {"r²SCAN+rVV10": 8, "rev-vdW-DF2": 8, "optB88-vdW": 8}}, "values": [{"quantity": "the energy of adding the first molecule", "eV": {"r²SCAN+rVV10": -1.19, "rev-vdW-DF2": -0.79, "optB88-vdW": -0.89, "RPBE": 0.94}, "agreement": "The slab's 3 methods with dispersion agree on the sign, and span 0.40 eV, or 34% of r²SCAN+rVV10's value. RPBE, without dispersion, has the opposite sign to r²SCAN+rVV10."}, {"quantity": "the mean energy of adding a molecule, up to the full layer", "eV": {"r²SCAN+rVV10": -1.21, "rev-vdW-DF2": -0.99, "optB88-vdW": -1.2}, "agreement": "The slab's 3 methods with dispersion agree on the sign, and span 0.22 eV, or 18% of r²SCAN+rVV10's value."}], "notes": ["On a 3×3 mesh of k-points, r²SCAN+rVV10 moves the first molecule's energy by +0.05 eV (4%).", "On a 3×3 mesh of k-points, r²SCAN+rVV10 moves the full layer's mean energy by +0.00 eV (0%)."], "structure": {"about": "The full layer as r²SCAN+rVV10 relaxed it, in Å, without the hydrogens on carbon. The vacuum lies along +z.", "cell_in_the_plane": [[13.88, 0.0], [-6.94, 12.02]], "molecules": ["C 11.10 6.41 15.03; C 9.97 7.12 15.73; C 10.32 7.29 17.21; C 9.32 8.13 17.99; P 9.95 8.52 19.63; O 11.38 8.95 19.56; O 9.12 9.75 20.20; O 9.62 7.33 20.58; H 8.19 9.58 20.42; H 9.62 6.39 20.20", "C 6.90 13.24 15.04; C 5.79 13.90 15.82; C 6.23 14.04 17.28; C 5.20 14.74 18.17; P 5.85 15.09 19.82; O 7.33 15.38 19.74; O 5.14 16.35 20.38; O 5.54 13.89 20.76; H 4.19 16.53 20.12; H 5.90 13.01 20.42", "C 1.40 4.41 15.12; C 0.38 5.29 15.82; C 0.92 5.66 17.21; C -0.05 6.47 18.07; P 0.57 6.93 19.70; O 1.68 7.96 19.61; O -0.64 7.44 20.53; O 1.15 5.70 20.42; H -1.32 8.07 20.14; H 0.80 4.77 20.19", "C -2.61 11.21 15.05; C -3.69 11.95 15.80; C -3.26 12.14 17.26; C -4.33 12.80 18.12; P -3.66 13.40 19.68; O -2.64 14.46 19.45; O -4.82 13.72 20.65; O -2.92 12.15 20.35; H -5.51 14.39 20.32; H -3.48 11.36 20.49", "C 4.52 3.78 14.99; C 4.72 5.10 15.71; C 4.54 4.92 17.22; C 4.59 6.25 17.95; P 4.83 6.08 19.73; O 6.28 6.08 20.05; O 4.17 7.35 20.39; O 4.00 4.87 20.22; H 3.21 7.54 20.17; H 4.19 3.91 19.93", "C 1.65 8.91 15.03; C 0.64 9.75 15.77; C 1.18 10.14 17.15; C 0.19 10.98 17.96; P 0.81 11.44 19.59; O 2.16 12.11 19.49; O -0.17 12.48 20.21; O 0.79 10.19 20.50; H -1.11 12.23 20.34; H 1.21 9.32 20.16", "C 8.70 1.60 15.05; C 7.86 2.50 15.93; C 8.62 2.74 17.24; C 7.78 3.43 18.32; P 8.68 3.81 19.83; O 9.69 4.92 19.60; O 7.65 4.14 20.93; O 9.48 2.56 20.29; H 7.06 4.94 20.69; H 9.20 1.63 20.03", "C 6.98 8.91 15.04; C 5.74 9.44 15.75; C 6.09 9.71 17.21; C 4.89 10.12 18.06; P 5.39 10.58 19.73; O 6.34 11.72 19.70; O 4.10 10.74 20.59; O 6.15 9.34 20.37; H 3.37 11.31 20.20; H 5.56 8.58 20.57"], "atoms_of_the_face_that_they_are_bonded_to": "Pt 1.34 4.06 13.08; Pt 4.21 3.97 12.96; Pt -2.77 11.21 12.99; Pt 8.34 1.60 13.01; Pt -2.80 6.41 12.97; Pt 1.40 8.81 12.98; Pt -0.01 1.56 13.00; Pt 6.93 8.81 12.98"}, "notes_on_the_results": {"doubts": ["By r²SCAN+rVV10 at 250 °C a lone molecule is about 10^3 times likelier to begin with another reaction (scission of its O–H bond). So this form may be reached only by further steps, which weren't calculated."]}, "run_times": ["search for a layer's packing with the learned potential PET-MAD and D3(BJ), 9 runs (118 to 262 atoms): 576 to 1,305 s each on 32 vCPUs (AMD EPYC, Intel Xeon).", "r²SCAN+rVV10 relaxation, with the learned potential PET-MAD choosing the steps, 4 runs (100 to 226 atoms): 83 to 1,058 s each on 16 vCPUs (AMD EPYC, Intel Xeon).", "r²SCAN+rVV10 single point, with a search for lower electronic states, 9 runs (100 to 244 atoms): 1,674 to 8,867 s each on 16 vCPUs (AMD EPYC, Intel Xeon).", "anneals by molecular dynamics, and relaxations with a learned potential, and not DFT, 9 runs (118 to 262 atoms): 146 to 191 s each on one shared H100.", "r²SCAN+rVV10 start of a relaxation, with the learned potential PET-MAD choosing the steps, 45 runs (118 to 262 atoms): 221 to 2,427 s each on 16 vCPUs (AMD EPYC, Intel Xeon).", "a run of the DFT code that needed more memory, 4 runs (118 to 262 atoms): 1,837 to 5,100 s each on 16 vCPUs (AMD EPYC, Intel Xeon).", "r²SCAN+rVV10 single point, with a search for lower electronic states, 6 runs (100 to 262 atoms): 1,291 to 5,179 s each on 32 vCPUs (AMD EPYC, Intel Xeon).", "r²SCAN+rVV10 relaxation of a molecule in the DFT code, with the learned potential PET-MAD choosing the steps, 2 runs (2 to 19 atoms): 24 to 101 s each on 8 vCPUs (AMD EPYC, Intel Xeon).", "r²SCAN+rVV10 single point of a molecule in the DFT code, with a search for lower electronic states, 2 runs (2 to 19 atoms): 29 to 117 s each on 8 vCPUs (AMD EPYC, Intel Xeon).", "search for a layer's weakest molecule with the learned potential PET-MAD and D3(BJ) (244 atoms): 275 s on 16 vCPUs (Intel Xeon).", "rev-vdW-DF2 single point, with a search for lower electronic states, 11 runs (100 to 262 atoms): 723 to 4,217 s each on 16 vCPUs (AMD EPYC, Intel Xeon).", "optB88-vdW single point, with a search for lower electronic states, 10 runs (100 to 262 atoms): 935 to 4,310 s each on 16 vCPUs (AMD EPYC, Intel Xeon).", "RPBE single point, with a search for lower electronic states, 11 runs (100 to 262 atoms): 613 to 4,236 s each on 16 vCPUs (AMD EPYC, Intel Xeon).", "optB88-vdW single point, with a search for lower electronic states (154 atoms): 950 s on 32 vCPUs (Intel Xeon).", "rev-vdW-DF2 single point of a molecule in the DFT code, with a search for lower electronic states, 2 runs (2 to 19 atoms): 18 to 54 s each on 8 vCPUs (AMD EPYC, Intel Xeon).", "optB88-vdW single point of a molecule in the DFT code, with a search for lower electronic states, 2 runs (2 to 19 atoms): 18 to 50 s each on 8 vCPUs (AMD EPYC, Intel Xeon).", "RPBE single point of a molecule in the DFT code, with a search for lower electronic states, 2 runs (2 to 19 atoms): 11 to 27 s each on 8 vCPUs (AMD EPYC, Intel Xeon)."]}